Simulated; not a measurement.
{"formula": "Nb2CrCo3", "space_group": "R-3m", "property": "a calculation that gave no result", "of": {"calculation": "magnetocrystalline anisotropy", "settings": {"functional": "r2SCAN", "self-consistent": false}}, "method": {"name": "magnetocrystalline anisotropy, for the crystal as relaxed in r²SCAN", "program": "dft"}, "notes": ["The remaining notes are on the crystal's structure and ground state.", "r²SCAN puts the magnetic metals Cr, Fe and Co too low in energy beside many of their compounds, so one that has been made can seem unstable, most of all where that element is among its competing phases.", "r²SCAN can give a metal moments that are too large, or that the real one lacks, and can choose the wrong order."], "caution": "The crystal's structure or ground state is in some doubt; see the notes after the results.", "structure": {"cell": {"a": 4.841, "c": 11.67}, "sites": [["Nb", "6c", 0, 0, 0.3733], ["Cr", "3a", 0, 0, 0], ["Co", "9d", 0.5, 0, 0.5]], "relaxed_in": "r²SCAN", "starting_structure": "a calculated one from the Alexandria database"}, "ground_state": {"method": "r²SCAN", "program": "dft", "energy_above_hull_meV_per_atom": 83, "magnetic_order": "antiferromagnetic", "kind_of_order_is_decided_in_this_method": false}, "notes_on_the_results": {"notes": ["The anisotropy is not settled, since the spins' response to spin–orbit coupling comes out unstable. An unstable response may be the method's fault, or the calculated collinear order may be no minimum.", "The remaining notes are on the crystal's structure and ground state.", "The magnetic order is undecided, since the lowest states are too close to rank with confidence.", "In its magnetic order, a distortion strains the crystal by up to 1.8% and shifts atoms by up to 0.04 Å, which is averaged out in the structure that is given."]}, "run_times": {"this_calculation": ["r²SCAN single point with force-theorem magnetic anisotropy, stopped by an error, 3 runs (12 atoms, 256 k-points, spin-polarised): 85 s to 3.4 min each on 16 vCPUs (AMD EPYC), summing to 6.3 min."]}}